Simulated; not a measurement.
{"formula": "Cs3NaSi4", "space_group": "Cmcm", "property": "relaxed structure and formation energy", "method": {"name": "r²SCAN", "program": "dft", "known_error": "On alloys and other crystals with few anions or none in our tests, it missed measured formation enthalpies by 0.05 eV per atom and volumes by 1.5% on average. Its competing phases and elements may have used any of our builds. Put on one zero, their energies agreed within 0.13 meV per atom in nine of ten, but about one magnetic run in fifty ended in another state."}, "notes": ["A learned potential took the relaxation's first steps, and DFT finished it. No distortion of lower symmetry was looked for, except any that an order of spins or orbitals brings, so the crystal may be unstable against one.", "The hull is built from a list of measured and predicted phases of these elements, in the same method. Most of those were relaxed by a learned potential and then loosely by DFT, which in a few left the potential's cell as it was.", "A label such as Cs1 counts that element's sites, in the structure's order.", "The formation energy is relative to bcc Cs, bcc Na and diamond Si.", "Our list of phases has no other structure of this formula, so none was compared.", "The gap in r²SCAN is typically 20 to 30% too narrow, by our tests."], "structure": {"cell": {"a": 6.867, "b": 16.041, "c": 10.181}, "sites": [["Cs", "4c", 0, 0.2395, 0.25], ["Cs", "8f", 0, 0.3869, 0.5534], ["Na", "4a", 0, 0, 0], ["Si", "8f", 0, 0.1636, 0.6328], ["Si", "8g", 0.1805, 0.9428, 0.25]], "relaxed_in": "r²SCAN", "before_relaxation": {"source": "a guess, made by putting other elements into another crystal's structure, and relaxing or resizing it with learned potentials", "space_group": "Cmcm", "cell": {"a": 6.865, "b": 16.121, "c": 10.26}, "sites": [["Cs", "4c", 0, 0.2377, 0.25], ["Cs", "8f", 0, 0.3856, 0.5526], ["Na", "4a", 0, 0, 0], ["Si", "8f", 0, 0.1618, 0.6335], ["Si", "8g", 0.1801, 0.9446, 0.25]]}}, "values": {"formation_energy_eV_per_atom": -0.144, "energy_above_hull_meV_per_atom": 10, "cohesive_energy_eV_per_atom": 2.87, "band_gap_eV": 1.55, "gap_is_direct": false, "least_direct_gap_eV": 1.71, "density_g_per_cm3": 3.16, "volume_Å3_per_atom": 35.05, "magnetic_order": "none", "dimensions_of_bonding": 3, "is_polar": false, "nearest_neighbours_Å": {"Si–Si": 2.39, "Na–Si": 2.95, "Cs–Si": 3.67, "Cs–Cs": 3.79}, "neighbours": {"Cs1": "6 Cs (2 at 3.89 and 4 at 4.46 Å), 8 Si (2 at 3.93, 4 at 3.95 and 2 at 4.08 Å) and 2 Na at 4.61 Å", "Cs2": "7 Si at 3.67 to 4.04 Å, 5 Cs at 3.79 to 4.46 Å and 2 Na at 3.92 Å [1 more Si at 4.80 Å]", "Na": "6 Si (2 at 2.95 and 4 at 2.98 Å) and 6 Cs (4 at 3.92 and 2 at 4.61 Å) [2 more Si at 4.57 Å]", "Si1": "3 Si (1 at 2.39 and 2 at 2.42 Å), 1 Na at 2.95 Å and 6 Cs at 3.67 to 4.08 Å [1 more Cs at 4.80 Å]", "Si2": "3 Si (2 at 2.42 and 1 at 2.48 Å), 2 Na at 2.98 Å and 5 Cs (2 at 3.89, 1 at 3.93 and 2 at 4.04 Å)"}, "lowest_mixture_of_other_formulas": [{"formula": "Cs7NaSi8", "space_group": "Pa-3", "share_of_atoms": 0.857, "formation_energy_eV_per_atom": -0.168, "structure_is_from": "the Materials Project"}, {"formula": "NaSi", "space_group": "C2/c", "share_of_atoms": 0.143, "formation_energy_eV_per_atom": -0.069, "structure_is_from": "the Materials Project"}], "energy_above_that_mixture_meV_per_atom": 10}, "notes_on_the_results": {"notes": ["The relaxed crystal is itself among the listed phases, one built by analogy with a form of Cs₃NaPb₄.", "No moments survive from a start with parallel spins.", "The band gap is indirect, from a point near k = (0.38, 0, 0.22) to the zone-boundary point k = (0, 1, 0). The least direct gap lies at the zone-boundary point k = (0, 1, 0). Here k is in the reciprocal axes of the conventional cell."]}, "run_times": {"relaxation_and_ground_state": ["The learned potential PET-MAD, first guess at the structure, which DFT may not use (16 atoms): 15 s on 4 vCPUs (AMD EPYC).", "r²SCAN single point (16 atoms, 24 k-points, spin-polarised): 31 s on 4 vCPUs (Intel Xeon).", "r²SCAN relaxation, 3 runs (16 atoms): from 8 s to 14 s (both of those: 24 k-points, 4 steps) on 16 vCPUs (Intel Xeon), summing to 34 s.", "r²SCAN single point with band energies (16 atoms, 24 k-points, bands at 38 k-points): 15 s on 16 vCPUs (Intel Xeon).", "r²SCAN single point with band energies, 3 runs (16 atoms, 24 k-points): from 19 s (bands at 10 k-points) to 31 s (bands at 11 k-points) on 4 vCPUs (Intel Xeon), summing to 74 s.", "Together these used 21 vCPU-minutes."]}}